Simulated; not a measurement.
{"formula": "MgSc2Br6", "space_group": "C2/m", "property": "altermagnetism and spin splitting", "method": {"name": "r²SCAN+rVV10", "program": "dft", "known_error": "Its classing of a given order agreed with a second analysis for all 137 antiferromagnets in our tests, so it is as sure as the calculated order and structure."}, "notes": ["These values belong to the calculated collinear order, which may well not be the real one, and another order would have others.", "The remaining notes are on the crystal's structure and ground state.", "Without a U, the gap in r²SCAN+rVV10 of a compound with moments on an open d shell can be several times too narrow.", "r²SCAN+rVV10 can choose the wrong magnetic order, or give one to a crystal that really has none."], "caution": "The crystal's structure or ground state is in some doubt; see the notes after the results.", "structure": {"cell": {"a": 14.5, "b": 3.752, "c": 9.26, "beta": 108.41}, "sites": [["Mg", "2a", 0, 0, 0], ["Sc", "4i", 0.317, 0, 0.639], ["Br", "4i", 0.0367, 0, 0.3028], ["Br", "4i", 0.3172, 0, 0.3462], ["Br", "4i", 0.3654, 0, 0.9616]], "relaxed_in": "r²SCAN+rVV10", "starting_structure": "a calculated one from the Alexandria database"}, "values": {"is_altermagnet": false, "largest_spin_moment_within_a_sphere_μB": 0.59}, "ground_state": {"method": "r²SCAN+rVV10", "program": "dft", "energy_above_hull_meV_per_atom": 9, "magnetic_order": "antiferromagnetic", "kind_of_order_is_decided_in_this_method": false}, "notes_on_the_results": {"notes": ["In the calculated order, spins are parallel out to 6.59 Å, and opposed in all of the Sc–Sc pairs at 7.10 Å and in none at 7.49 Å. The real crystal's pattern can be another.", "It isn't an altermagnet, since a translation takes one spin's atoms to the other's, which makes the two spins' bands the same at every k-point. None of the orders that were searched is one.", "The remaining notes are on the crystal's structure and ground state.", "The magnetic order is undecided, since the lowest states are too close to rank with confidence."]}}